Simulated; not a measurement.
{"formula": "Sr3Rh2Cu", "space_group": "R-3c", "property": "Bader charges", "method": {"name": "r²SCAN, with Bader's analysis of the density", "program": "our DFT code", "known_error": "In our tests on over 100 crystals, our DFT code's and VASP's mean charges of an element differed by 0.01 e in the median, and by about 0.3 e at most, in perchlorates, where our DFT code's match a calculation with all the electrons."}, "notes": ["A Bader charge is not an oxidation state: in a salt it's usually smaller, and in an alloy it also counts how the atoms share the space.", "Our own script averages the atoms' charges, and gives any maximum of the density on a bond between two like atoms of a non-metal or metalloid to those atoms.", "Electrons between the atoms, as in an electride, count as an atom's unless the density has a maximum there."], "values": {"mean_charges_e": {"Sr": 1.26, "Rh": -1.48, "Cu": -0.82}, "mean_basin_volumes_Å3": {"Sr": 21.6, "Rh": 34.8, "Cu": 26.6}}, "structure": {"cell": {"a": 8.646, "c": 14.92}, "sites": [["Sr", "18e", 0.3266, 0, 0.25], ["Rh", "12c", 0, 0, 0.1638], ["Cu", "6b", 0, 0, 0]], "relaxed_in": "r²SCAN", "starting_structure": "a calculated one from the Alexandria database"}, "ground_state": {"method": "r²SCAN", "program": "our DFT code", "energy_above_hull_meV_per_atom": 52, "magnetic_order": "none"}, "run_times": {"this_property": ["Our DFT code, r²SCAN single point with Bader charges (12 atoms, 7×7×7 k-mesh): 36 s on 4 vCPUs (AMD EPYC)."]}}